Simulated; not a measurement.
{"formula": "TiCoSi", "space_group": "P-62m", "property": "magnetic ground state among collinear orders", "method": {"name": "r²SCAN", "program": "dft", "known_error": "On metals of V to Ni other than oxides and halides in our tests, it told rightly whether a magnet has a net moment or is an antiferromagnet in 82 of 96, made strong magnets' net moments 14% too large on average, and gave moments to 13 of 22 that have no magnetic order. Its competing phases and elements may have used any of our builds. Put on one zero, their energies agreed within 0.13 meV per atom in nine of ten, but about one magnetic run in fifty ended in another state."}, "notes": ["The moments are spins alone, and a site's is that within a sphere whose radius is about 0.4 of its atom's shortest bond.", "A label such as Co2 counts that element's sites, in the structure's order.", "A crystal with this formula and space group has been made, but this one began from another, predicted structure, and needn't have the same arrangement of atoms.", "r²SCAN puts the magnetic metals Cr, Fe and Co too low in energy beside many of their compounds, so one that has been made can seem unstable, most of all where that element is among its competing phases.", "Plain r²SCAN's moments in the antiferromagnetic metals that we tested were about right where the measured ones are large, but 1 to 2 μB too high where those are about 2 μB or less. Plain r²SCAN also gives moments, small or large, to many metals that have no magnetic order."], "caution": "Some of these results are doubtful; see the notes after them.", "values": {"magnetic_order": "antiferromagnetic", "kind_of_order_is_decided_in_this_method": true, "net_moment_μB_per_formula_unit": 0.0, "site_moments_μB": {"Co2": [0.99, -0.99]}, "list_of_orders": [{"order": "the ground state's order (spins opposed in none of the Co2–Co2 pairs at 3.07 Å and all at 3.79 Å)", "energy_meV_per_magnetic_atom": -22}, {"order": "spins opposed in none of the Co2–Co2 pairs at 3.07 Å and 2/3 at 3.79 Å", "energy_meV_per_magnetic_atom": -17.5}, {"order": "spins opposed in half of the Co2–Co2 pairs at 3.07 Å and all at 3.79 Å", "energy_meV_per_magnetic_atom": -13.5}, {"order": "spins opposed in none of the Co2–Co2 pairs at 3.07 Å and 1/3 at 3.79 Å", "energy_meV_per_magnetic_atom": -9.9}, {"order": "parallel spins (0.8 μB on Co)", "energy_meV_per_magnetic_atom": 0}, {"order": "spins opposed in all of the Co2–Co2 pairs at 3.07 Å and all at 3.79 Å (0.6 μB on Co)", "energy_meV_per_magnetic_atom": 46}]}, "structure": {"cell": {"a": 6.478, "c": 3.174}, "sites": [["Ti", "3f", 0.3894, 0, 0], ["Co", "1a", 0, 0, 0], ["Co", "2d", "1/3", "2/3", 0.5], ["Si", "3g", 0.7342, 0, 0.5]], "relaxed_in": "r²SCAN", "starting_structure": "a calculated one from the Open Quantum Materials Database"}, "ground_state": {"method": "r²SCAN", "program": "dft", "energy_above_hull_meV_per_atom": 115}, "notes_on_the_results": {"notes": ["By their coarse meshes of k-points, the list's energies can be several meV off.", "The crystal lies 115 meV per atom above another structure of this formula, one from the Materials Project in space group Pnma.", "Spins are parallel out to 3.17 Å, and opposed in all of the Co2–Co2 pairs at 3.74 Å and in all at 4.91 Å. The spins form alternating (100) layers, 1.9 to 3.7 Å apart.", "This is the lowest state found from ten collinear starts. The list's distances and energies, per magnetic atom, are from rougher runs with fewer k-points, on the structure relaxed from parallel spins. With the two compared states relaxed and with the full k-points, this state lies 33 meV per magnetic atom below parallel spins. The list leaves out further states, from +48 up. The atoms that count as magnetic here are 2/3 of the Co."]}}